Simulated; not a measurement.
{"formula": "HfRh0.233Co0.767", "space_group": "Pm-3m", "property": "random alloy", "of": {"alloy": "HfRh1-xCox", "x": 0.767}, "method": {"name": "r²SCAN on a special quasirandom cell of 60 atoms, at 0 K and without the entropy of mixing", "program": "The DFT code, and icet 4.0 for the arrangement", "known_error": "We have no test on such alloys, and in our tests on eight alloys of two metals, the mixing energy missed the measured or fitted one by 17 meV per atom on average, and by 48 in Cu–Au."}, "notes": ["The cell's spins were started in the ferromagnetic order that was found for HfCo. No other start was tried, so a lower state may exist, and a real alloy's spins may be disordered. The mixing energy is taken from each end member's own lowest state, which for HfRh has no moments.", "In our tests on metals, r²SCAN made strong magnets' moments 14% too large on average, and gave moments to many that have no magnetic order, which can also shift a mixing energy.", "Spin–orbit coupling is left out, though it is strong on Rh, and can change or remove the moments, and with them the order and any gap.", "The distances are means over each shared site's 8 nearest atoms.", "The formation energy is relative to hcp Hf, ferromagnetic fcc Co (lower in r²SCAN than its usual form) and fcc Rh.", "r²SCAN puts the magnetic metals Cr, Fe and Co too low in energy beside many of their compounds, so one that has been made can seem unstable, most of all where that element is among its competing phases. In our tests, the formation energies of CoSb, Co₂P, Zr₂Co, HfCo₂, FeGe, FeSi and Cr₃Si lay about 0.1 to 0.2 eV per atom above measured ones, but those of Pt's alloys with Cr or Fe (CrPt₃, FePt, FePt₃ and Fe₃Pt) lay about as far below."], "caution": "Some of these results are doubtful; see the notes after them.", "values": {"mixing_energy_meV_per_atom": -1.6, "interaction_parameter_eV_per_shared_site": -0.018, "formation_energy_eV_per_atom": -0.522, "net_spin_moment_μB_per_atom": 0.47, "mean_sizes_of_spin_moments_in_atomic_spheres_μB": {"Hf": 0.11, "Co": 1.52, "Rh": 0.32}, "density_g_per_cm3": 12.63, "volume_Å3_per_atom": 16.28, "volume_above_vegards_law_percent": 0.4, "mean_nearest_neighbour_distances_Å": {"Hf–Rh": 2.79, "Hf–Co": 2.76}}, "structure": {"cell": {"a": 3.193}, "sites": [["Hf", "1a", 0, 0, 0], [{"Rh": 0.233, "Co": 0.767}, "1b", 0.5, 0.5, 0.5]], "relaxed_in": "r²SCAN", "starting_structure": "one between the relaxed HfRh and HfCo, both begun in the structure of HfRh, which is a measured one from the Crystallography Open Database"}, "ground_state": {"method": "r²SCAN", "program": "dft", "energy_above_hull_meV_per_atom": 15}, "notes_on_the_results": {"notes": ["By a learned potential, HfRh would distort in this structure and gain 14 meV per atom. Its energy and volume leave that out, while the alloy's cell was free to distort, so the mixing energy may be too low, and the departure from Vegard's law may be the distortion's.", "Among measured and predicted phases the hull is of HfCo (Pm-3m) and HfRh (Cmcm), and lies 17 meV per atom below the end members in this structure, from which the mixing energy is taken.", "The mixing energy takes the end members on the cell's own k-points, and would be −1.7 meV per atom with them on their usual meshes. In our tests on small cells of metals, the k-points left errors of up to 4 meV per atom in the mixing energy.", "The structure is the supercell's average, in HfRh's symmetry, and the atoms lie up to 0.07 Å from its sites. A learned potential took the relaxation's first steps, and DFT finished it."]}, "run_times": {"this_property": ["r²SCAN single point, 9 runs: from 3 s (2 atoms, 1,458 k-points, light settings) to 20 s (4 atoms, 1,024 k-points, spin-polarised, light settings) on 4 vCPUs, summing to 70 s.", "r²SCAN relaxation, 2 runs (2 atoms): 6 s (2,916 k-points, 5 steps) and 16 s (6,912 k-points, 4 steps) on 4 vCPUs.", "r²SCAN single point with band energies (2 atoms, 1,372 k-points, bands at 204 k-points): 4 s on 4 vCPUs (Intel Xeon 6975P-C).", "r²SCAN single point with density of states (2 atoms, 4,000 k-points): 7 s on 4 vCPUs (Intel Xeon Platinum 8259CL).", "r²SCAN+SOC single point with density of states (2 atoms, 4,000 k-points): 14 s on 4 vCPUs (Intel Xeon 6975P-C).", "The learned potential PET-OMat, first guess at the structure, which DFT may not use (2 atoms): 11 s on 4 vCPUs (Intel Xeon).", "r²SCAN single point, 11 runs: from 4 s (2 atoms, 13×13×13 k-mesh, light settings) to 36 s (8 atoms, 676 k-points, spin-polarised) on 4 vCPUs (AMD EPYC), summing to 2.7 min.", "r²SCAN single point, 2 runs (spin-polarised): 25 s (2 atoms, 3,000 k-points) and 12 min (60 atoms, 100 k-points) on 16 vCPUs (AMD EPYC).", "r²SCAN relaxation, 2 runs (2 atoms, spin-polarised): 11 s (2,916 k-points, 5 steps) and 14 s (6,912 k-points, 2 steps) on 4 vCPUs (AMD EPYC).", "r²SCAN relaxation, 3 runs (spin-polarised): from 14 s (8 atoms, 288 k-points, 6 steps) to 11 min (60 atoms, 48 k-points, 4 steps) on 16 vCPUs (AMD EPYC), summing to 12 min.", "r²SCAN single point with band energies (2 atoms, 6,912 k-points, bands at 231 k-points, spin-polarised): 16 s on 4 vCPUs (AMD EPYC).", "The learned potential PET-OMat, relaxations of the shaken end members, with the choice of their supercell (60 atoms): 62 s on 4 vCPUs (AMD EPYC).", "icet and the learned potential PET-OMat, search for a special quasirandom structure, and its relaxation to start DFT from (60 atoms): 28 s on 4 vCPUs (AMD EPYC).", "Together these used 6.8 vCPU-hours.", "Of these, the runs added for a random alloy's supercell (methods run: r²SCAN, a learned potential) used 6.8 vCPU-hours.", "A calculation may also rest on runs that weren't added for it.", "Its runs, timed or not, include those on its pure end members."]}}